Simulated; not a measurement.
{"formula": "Nb2V2GeSi", "space_group": "P4mm", "property": "magnetic ground state among collinear orders", "method": {"name": "r²SCAN", "program": "dft", "known_error": "On metals of V to Ni other than oxides and halides in our tests, it told rightly whether a magnet has a net moment or is an antiferromagnet in 82 of 96, made strong magnets' net moments 14% too large on average, and gave moments to 13 of 22 that have no magnetic order. Its competing phases and elements may have used any of our builds. Put on one zero, their energies agreed within 0.13 meV per atom in nine of ten, but about one magnetic run in fifty ended in another state."}, "notes": ["The moments are spins alone, and a site's is that within a sphere whose radius is about 0.4 of its atom's shortest bond.", "Plain r²SCAN's moments in the antiferromagnetic metals that we tested were about right where the measured ones are large, but 1 to 2 μB too high where those are about 2 μB or less. Plain r²SCAN also gives moments, small or large, to many metals that have no magnetic order."], "caution": "Some of these results are doubtful; see the notes after them.", "values": {"magnetic_order": "antiferromagnetic", "kind_of_order_is_decided_in_this_method": false, "net_moment_μB_per_formula_unit": 0.0, "site_moments_μB": {"V": [0.43, -0.43]}, "list_of_orders": [{"order": "the ground state's order (spins opposed in all of the V–V pairs at 2.52 Å)", "energy_meV_per_magnetic_atom": -1.3}, {"order": "no moments", "energy_meV_per_magnetic_atom": 0}]}, "structure": {"cell": {"a": 3.566, "c": 7.074}, "sites": [["Nb", "1a", 0, 0, 0], ["Nb", "1b", 0.5, 0.5, 0.2766], ["V", "2c", 0.5, 0, 0.6476], ["Ge", "1a", 0, 0, 0.385], ["Si", "1b", 0.5, 0.5, 0.8996]], "relaxed_in": "r²SCAN", "starting_structure": "a calculated one from the Open Quantum Materials Database"}, "ground_state": {"method": "r²SCAN", "program": "dft", "energy_above_hull_meV_per_atom": 26}, "notes_on_the_results": {"notes": ["By their coarse meshes of k-points, the list's energies can be several meV off.", "The magnetic order is undecided, since the lowest states are too close to rank with confidence. The values are for one of them. Spins are opposed in all of the V–V pairs at 2.52 Å and in none at 3.57 Å. The spins form alternating (100) layers, 1.8 Å apart. Only some starts reach its moments, and DFT often gives such a metal moments that the real one lacks, so this one's may not be real.", "This is the lowest state found from ten collinear starts. The list's distances and energies, per V, are from rougher runs with fewer k-points, on the structure relaxed from parallel spins. With the full k-points, and relaxed only where that promised a gain, this state lies 2.9 meV per V below the state without moments. Relaxing this order promised next to no gain, so its structure is the one to which the parallel start relaxed."]}}